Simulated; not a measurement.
{"step": "Mo(N(CH3)2)4* → Mo(N(CH3)2)3* + N(CH3)2*", "face": "Mo₅Si₃(110)", "about": "Part of a network of reactions for the thermal atomic layer deposition of Mo5Si3 on itself. The slab was cut from the crystal at rev-vdW-DF2's lattice (a = 9.661, c = 4.905 Å), and is 6.8 Å thick, with its lowest 39% of atoms held and Si outermost. In rev-vdW-DF2 it had the lowest surface energy of 18 endings of 3 low-index faces that aren't polar, each in its smallest cell, at chemical potentials midway between those of the film's equilibria with its two neighbouring solids. In rev-vdW-DF2's tests of this slab with Cl, CO and an adatom, a finer k-mesh than the energies' moved an energy of adsorption by up to 0.01 eV (0.7%), a wider cell (where the site was the same) by 0.010 eV (0.5%), and more held layers by 0.11 eV (5.8%), where the percentages are of those energies' mean size.", "method": "Plane-wave PAW DFT in our DFT code. rev-vdW-DF2 made the structures and vibrations, from starts that learned potentials proposed, and r²SCAN+rVV10, optB88-vdW and RPBE are single points on those structures. optB88-vdW is close kin to rev-vdW-DF2, so their agreement shows little, and RPBE has no dispersion, so it binds large fragments too weakly. A star marks what is adsorbed. Each fragment is alone in its cell on a clean face, where a film that grows is crowded and rough. Energies are electronic, with no zero-point energy unless they say so. The slab is Mo50Si40, with its lowest 35 atoms held, in a cell of 1.68 nm² by 25 Å, with a dipole correction. Its k-mesh is 2×2 shifted for structures and 3×3 shifted for energies, which are extrapolated from a Gaussian smearing of 0.2 eV. Each energy had a search for lower electronic states. rev-vdW-DF2's also tested for a magnet, and the other methods have spin only where it found one. Wavenumbers are with the slab held still, so by the reduced mass the stretch of a bond to one of its atoms is too low, by up to about half where that atom is much the lighter. Reactants and products are each at their lowest found, and apart, from runs that aren't among those timed here. For a metal complex that any cycle doses, a whole silane, H2, O2, O3 and N2O, that is only among the forms in which it lands from the gas. Free molecules and solids were relaxed in rev-vdW-DF2 too, in cells and meshes of their own, and each method has one cutoff for them and the slab. Atoms count as bonded within 1.22 times the sum of their covalent radii plus 0.1 Å, and hollows of different stacking aren't told apart.", "search": "The learned potential PET-MAD began 18 scans and 40 guesses with the bonds half made, and refined the lowest, which it also tried at 24 other places. Another learned potential climbed from 32 copies of the lowest tops. A second search began from a low pose of Mo(N(CH3)2)4* that DFT had relaxed, and DFT also tried pulling that apart. DFT tried 4 of the lowest paths, and a lower one may exist. Moves between sites and conformers are taken to be faster than the step. One calculator jumped between all these structures, which is the likely cause of any warning on its trajectory's energy.", "known_errors": ["Against 15 barriers of small molecules on Ru, Rh, Ir and NiAl, derived from measurements (three are those of functionals that match molecular beams, one of them RPBE), the mean absolute error was 0.41 eV (46% of the mean size) in rev-vdW-DF2, 0.50 (55%) in r²SCAN+rVV10, 0.35 (39%) in optB88-vdW and 0.16 (18%) in RPBE. On average rev-vdW-DF2 put the 7 from the gas 0.56 eV (77%) too low, the 5 splittings on the surface 0.29 eV (31%) too low and the 3 recombinations 0.28 eV (22%) too high. In rev-vdW-DF2, 29 differences between them of over 0.2 eV (0.87 on average) were 58% off, and 86% had the right sign. So rev-vdW-DF2 missed our pass mark (0.2 eV and 25%, with differences under 50% off and 85% right in sign). RPBE met it. Trends between faces are barely tested. No measured case had a halogen, a precursor or a large ligand, or was on Mo or a silicide.", "In all 26 whole reactions that were checked against tabulated enthalpies (of metal halides, carbonyls and RuO₄), all four methods put the way from the gaseous precursor to the film too far uphill, by a mean 1.6 to 1.9 eV a molecule (47% to 57% of the mean size). Their spread doesn't show this error, and how it's shared among the steps is unknown.", "A random 162 steps were searched again on PET-MAD alone, about three times as hard and from another seed. In rev-vdW-DF2 its top was over 0.1 eV lower (about 14% of a typical barrier) in 24, and that much higher in 11. Only 10 of the lower ones were converged saddles that lead to the products, and those were at most 0.5 eV lower.", "As a test of the program alone, VASP made r²SCAN+rVV10 single points on the same structures for 1099 steps of smaller fragments without spin. Its barriers differed from our DFT code's by a mean 0.004 eV (0.6% of their mean size), and by at most 0.03."], "outcome": "On the lowest proposed path DFT found no saddle, and its start relaxed straight to the products. The top is no stationary point: DFT relaxed it with its reacting coordinates held where PET-MAD's path was highest, and with springs on any other bond within the adsorbate that was about to part.", "top_above_the_reactants_eV": {"r²SCAN+rVV10": 0.05, "optB88-vdW": 0.32, "RPBE": 0.44}, "top_above_the_free_molecule_eV": {"r²SCAN+rVV10": -2.67, "optB88-vdW": -2.26, "RPBE": 0.45, "signs": "differ, but only by RPBE's"}, "reaction_energy_eV": {"rev-vdW-DF2": -1.63, "r²SCAN+rVV10": -1.6, "optB88-vdW": -1.4, "RPBE": -0.83, "range": "0.80 eV, 59% of their mean size (0.23 eV without RPBE)", "signs": "agree"}, "rates": {"about": "By transition-state theory, at kT/h over the highest in free energy of the top and the two sides, with no tunnelling, diffusion or count of equivalent paths. Where two fragments meet, a constant is per site, and is to be multiplied by both coverages. The adsorbate's atoms vibrate harmonically on a rigid slab, with imaginary modes and those under 50 cm⁻¹ raised to that, which understates the entropy of what is loosely bound.", "°C": [200, 300, 400], "forward": {"rev-vdW-DF2_zero_point_change_to_the_top_eV": 0.0, "rev-vdW-DF2_prefactor_over_the_top_at_300_°C_per_s": "9.0e+11", "log10_rate_constant_per_s": {"rev-vdW-DF2": [9.1, 9.6, 9.9], "r²SCAN+rVV10": [11.4, 11.5, 11.6], "optB88-vdW": [8.6, 9.2, 9.6], "RPBE": [7.3, 8.1, 8.7], "range": [4.1, 3.4, 2.9], "range_without_RPBE": [2.8, 2.3, 2.0]}}, "backward": {"rev-vdW-DF2_zero_point_change_to_the_top_eV": 0.06, "rev-vdW-DF2_prefactor_over_the_top_at_300_°C_per_s": "7.5e+12", "log10_rate_constant_per_s": {"rev-vdW-DF2": [-8.0, -4.4, -1.8], "r²SCAN+rVV10": [-5.4, -2.2, 0.1], "optB88-vdW": [-6.1, -2.8, -0.4], "RPBE": [-1.3, 1.2, 2.9], "range": [6.7, 5.6, 4.7], "range_without_RPBE": [2.6, 2.2, 1.9]}}, "from_the_gas": {"about": "Of an ideal gas that is trapped at every collision, and then either leaves or takes this step, on 15 sites a nm².", "collisions_per_site_and_s_at_10_Pa": [4900.0, 4400.0, 4100.0], "log10_chance_per_collision": {"rev-vdW-DF2": [0.0, 0.0, 0.0], "r²SCAN+rVV10": [0.0, 0.0, 0.0], "optB88-vdW": [0.0, 0.0, 0.0], "RPBE": [-15.7, -14.6, -13.8], "range": [15.7, 14.6, 13.8], "range_without_RPBE": [0.0, 0.0, 0.0]}}}, "in_rev-vdW-DF2": {"apart": {"Mo(N(CH3)2)4*": "Mo to 1 Si; N to 1 Si (×2)", "Mo(N(CH3)2)3*": "Mo to 3 Mo and 3 Si; C to 1 Mo; H to 1 Mo (×2); N to 1 Mo (×2)", "N(CH3)2*": "N to 2 Mo"}, "along_the_path": {"top": {"eV_against_the_top_on_the_structures_mesh": 0.0, "parting_Mo1–N24_Å": 2.81, "bonded": "Mo to 1 Mo and 2 Si; N to 1 Mo; N to 1 Si (×2)"}, "after": {"eV_against_the_top_on_the_structures_mesh": -0.46, "parting_Mo1–N24_Å": 4.11, "bonded": "Mo to 1 Mo and 2 Si; N to 1 Mo; N to 1 Si (×2)"}}, "at_the_top": {"bonds_to_the_slab_Å": {"Mo1–Si(s)": [2.39, 2.8], "Mo1–Mo(s)": [3.04], "N15–Mo(s)": [2.26], "N24–Si(s)": [1.85], "N33–Si(s)": [1.92]}, "own_bonds_Å": {"Mo1–N6": 2.03, "C2–N6": 1.45, "N6–C7": 1.45, "Mo1–N15": 2.05, "C11–N15": 1.48, "N15–C16": 1.48, "C20–N24": 1.48, "N24–C25": 1.47, "Mo1–N33": 2.14, "C29–N33": 1.48, "N33–C34": 1.48}, "bader_charge_e": -0.93, "bader_charges_e": {"Mo1": 1.25, "C2": 0.34, "N6": -1.06, "C7": 0.34, "C11": 0.25, "N15": -1.07, "C16": 0.28, "C20": 0.3, "N24": -1.32, "C25": 0.3, "C29": 0.29, "N33": -1.3}, "work_function_eV": {"clean": 4.94, "with_it": 3.46}, "d_band_centre_of_the_bonded_atoms_when_clean_eV": -0.32, "moment_of_the_cell_μB": 1.22, "largest_move_of_a_slab_atom_Å": 0.35, "wavenumbers_cm-1": "32i 55 71 78 83 92 109 118 140 158 165 173 189 193 200 217 234 245 254 259 262 270 271 273 281 294 298 306 316 332 355 369 396 464 480 493 499 514 534 879 882 888 927 983 996 1016 1030 1036 1051 1055 1066 1092 1095 1100 1103 1108 1120 1121 1125 1177 1194 1201 1215 1367 1372 1373 1381 1391 1394 1396 1397 1406 1408 1412 1414 1423 1423 1427 1429 1433 1434 1438 1442 1445 1450 1455 1460 2840 2846 2853 2874 2878 2880 2881 2881 2890 2912 2931 2932 2937 2962 2970 2974 2979 3007 3018 3023 3024 3027 3036 3058", "structure_Å": "Mo1 0.00 0.00 2.02; C2 1.21 -1.12 4.69; H3 1.82 -1.71 3.99; H4 0.59 -1.82 5.28; H5 1.90 -0.64 5.41; N6 0.39 -0.14 4.01; C7 -0.38 0.60 5.00; H8 -1.02 1.36 4.54; H9 -1.02 -0.07 5.61; H10 0.30 1.13 5.71; C11 -0.81 2.68 2.01; H12 -1.35 3.55 1.60; H13 0.24 2.79 1.71; H14 -0.89 2.72 3.11; N15 -1.38 1.42 1.49; C16 -2.72 1.25 2.08; H17 -3.21 0.36 1.67; H18 -3.35 2.13 1.83; H19 -2.66 1.17 3.18; C20 3.48 0.00 2.64; H21 3.34 -1.03 2.27; H22 4.55 0.26 2.53; H23 3.23 0.06 3.70; N24 2.64 0.94 1.87; C25 2.70 2.27 2.51; H26 3.75 2.58 2.69; H27 2.17 2.23 3.47; H28 2.25 3.03 1.86; C29 -2.08 -2.09 2.89; H30 -2.85 -1.35 2.65; H31 -1.76 -1.95 3.94; H32 -2.52 -3.09 2.77; N33 -0.90 -1.94 2.01; C34 0.02 -3.06 2.29; H35 0.18 -3.15 3.38; H36 -0.42 -4.01 1.92; H37 0.99 -2.92 1.78; Mo(s) -1.13 0.83 -0.68; Si(s) 1.05 -0.56 -0.05; Si(s) -1.20 -1.68 0.13; Si(s) 3.06 0.86 0.07"}}, "notes": ["Whatever has over nine atoms other than H is in a wider cell than the rest. Each energy is taken against its own cell's clean slab.", "Another path has a saddle in rev-vdW-DF2, at +0.28 eV from this top."], "run_times": ["a search for a fragment's poses with the learned potential PET-MAD (127 atoms): 1,996 s on 16 vCPUs (Intel Xeon).", "a search for a step's saddles with the learned potential PET-MAD, 2 runs (127 atoms): 1,667 to 2,240 s each on 16 vCPUs (AMD EPYC).", "rev-vdW-DF2 search for a saddle and its ends in our DFT code, with the learned potential PET-MAD choosing the steps, 4 runs (127 atoms): 2,379 to 12,574 s each on 16 vCPUs (AMD EPYC, Intel Xeon).", "rev-vdW-DF2 relaxation of a slab in our DFT code (90 atoms): 49 s on 16 vCPUs (AMD EPYC).", "rev-vdW-DF2 single point on a slab in our DFT code, with a search for lower electronic states, 2 runs (90 atoms): 79 to 846 s each on 16 vCPUs (AMD EPYC, Intel Xeon).", "r²SCAN+rVV10 single point on a slab in our DFT code, with a search for lower electronic states (90 atoms): 182 s on 16 vCPUs (AMD EPYC).", "optB88-vdW single point on a slab in our DFT code, with a search for lower electronic states (90 atoms): 248 s on 16 vCPUs (Intel Xeon).", "RPBE single point on a slab in our DFT code, with a search for lower electronic states (90 atoms): 86 s on 16 vCPUs (AMD EPYC).", "searches for saddles and their ends with a learned potential, and not DFT (127 atoms): 54 s on one shared H100.", "rev-vdW-DF2 single point on a slab in our DFT code, with a search for lower electronic states (127 atoms): 286 s on 32 vCPUs (AMD EPYC).", "r²SCAN+rVV10 single point on a slab in our DFT code, with a search for lower electronic states (127 atoms): 478 s on 32 vCPUs (AMD EPYC).", "optB88-vdW single point on a slab in our DFT code, with a search for lower electronic states (127 atoms): 275 s on 32 vCPUs (AMD EPYC).", "RPBE single point on a slab in our DFT code, with a search for lower electronic states (127 atoms): 393 s on 32 vCPUs (Intel Xeon).", "rev-vdW-DF2 force constants of an adsorbate by finite differences in our DFT code, 7 runs (127 atoms): 1,556 to 3,927 s each on 16 vCPUs (AMD EPYC, Intel Xeon)."]}